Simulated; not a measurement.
{"formula": "Cu5Ge2", "space_group": "R3m", "property": "relaxed structure and formation energy", "method": {"name": "r²SCAN", "program": "dft", "known_error": "On alloys and other crystals with few anions or none in our tests, it missed measured formation enthalpies by 0.05 eV per atom and volumes by 1.5% on average. Its competing phases and elements may have used any of our builds. Put on one zero, their energies agreed within 0.13 meV per atom in nine of ten, but about one magnetic run in fifty ended in another state."}, "notes": ["A learned potential took the relaxation's first steps, and DFT finished it. No distortion of lower symmetry was looked for, except any that an order of spins or orbitals brings, so the crystal may be unstable against one.", "The hull is built from a list of measured and predicted phases of these elements, in the same method. Most of those were relaxed by a learned potential and then loosely by DFT, which in a few left the potential's cell as it was.", "In our tests the cohesive energies of 22 transition metals missed by 0.4 eV per atom on average, and a compound carries its elements' errors in proportion.", "The states at the Fermi level are averaged over about 0.1 eV.", "A label such as Cu1 counts that element's sites, in the structure's order.", "The formation energy is relative to fcc Cu and diamond Ge.", "The relaxed crystal is itself among the listed phases, one from the Materials Project."], "structure": {"cell": {"a": 4.067, "c": 19.574}, "sites": [["Cu", "3a", 0, 0, 0], ["Cu", "3a", 0, 0, 0.1237], ["Cu", "3a", 0, 0, 0.2535], ["Cu", "3a", 0, 0, 0.5066], ["Cu", "3a", 0, 0, 0.6378], ["Ge", "3a", 0, 0, 0.3825], ["Ge", "3a", 0, 0, 0.8708]], "relaxed_in": "r²SCAN", "before_relaxation": {"source": "a calculated one from the Alexandria database", "space_group": "R3m", "cell": {"a": 4.145, "c": 19.616}, "sites": [["Cu", "3a", 0, 0, 0], ["Cu", "3a", 0, 0, 0.1248], ["Cu", "3a", 0, 0, 0.2547], ["Cu", "3a", 0, 0, 0.5095], ["Cu", "3a", 0, 0, 0.6428], ["Ge", "3a", 0, 0, 0.3835], ["Ge", "3a", 0, 0, 0.8695]]}}, "values": {"formation_energy_eV_per_atom": 0.088, "energy_above_hull_meV_per_atom": 88, "cohesive_energy_eV_per_atom": 3.8, "band_gap_eV": 0.0, "states_at_fermi_level_per_eV_per_atom": 0.3, "unenhanced_sommerfeld_coefficient_mJ_per_K2_per_mol_of_atoms": 0.7, "density_g_per_cm3": 8.23, "volume_Å3_per_atom": 13.35, "magnetic_order": "none", "dimensions_of_bonding": 3, "is_polar": true, "nearest_neighbours_Å": {"Cu–Cu": 2.41, "Cu–Ge": 2.42}, "neighbours": {"Cu1": "7 Cu (3 at 2.41, 1 at 2.42 and 3 at 2.82 Å) and 4 Ge (1 at 2.53 and 3 at 2.54 Å)", "Cu2": "5 Cu (1 at 2.42 and 4 at 2.54 Å) and 6 Ge (3 at 2.76 and 3 at 2.83 Å)", "Cu3": "4 Ge (1 at 2.53 and 3 at 2.54 Å) and 10 Cu at 2.54 to 2.83 Å", "Cu4": "4 Ge (3 at 2.42 and 1 at 2.43 Å) and 7 Cu (3 at 2.54, 1 at 2.57 and 3 at 2.83 Å)", "Cu5": "7 Cu (3 at 2.41, 3 at 2.55 and 1 at 2.57 Å) and 3 Ge at 2.80 Å", "Ge1": "11 Cu at 2.43 to 2.80 Å", "Ge2": "10 Cu at 2.42 to 2.83 Å"}, "shortest_distances_of_other_pairs_Å": {"Ge–Ge": 3.83}, "lowest_mixture_of_other_formulas": [{"formula": "Cu", "share_of_atoms": 0.714}, {"formula": "Ge", "share_of_atoms": 0.286}], "energy_above_that_mixture_meV_per_atom": 88}, "notes_on_the_results": {"notes": ["Another structure of this formula, one from Alexandria in space group Cmcm, lies 15 meV per atom below the crystal. That structure has a formation energy of 0.074 eV per atom and 13.3 Å³ per atom, and is listed with 14 atoms in its primitive cell. On its own mesh of k-points, that structure's gap is zero in r²SCAN.", "No lower state came from starting with parallel spins."]}, "run_times": {"relaxation_and_ground_state": ["The learned potential PET-MAD, first guess at the structure, which DFT may not use (7 atoms): 16 s on 4 vCPUs (AMD EPYC).", "r²SCAN single point, 5 runs (7 atoms): from 6 s (392 k-points, light settings) to 15 s (864 k-points) on 4 vCPUs (AMD EPYC), summing to 50 s.", "r²SCAN relaxation (7 atoms, 500 k-points, 5 steps): 15 s on 4 vCPUs (AMD EPYC).", "r²SCAN single point with band energies (7 atoms, 500 k-points, bands at 213 k-points): 49 s on 4 vCPUs (Intel Xeon).", "Together these used 8.7 vCPU-minutes."]}}